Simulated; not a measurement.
{"formula": "La2Pd4AuZn3", "space_group": "P-4m2", "property": "orbital make-up of the electronic states", "method": {"name": "r²SCAN, with Löwdin's projections of the states", "program": "our DFT code", "known_error": "In our tests on 61 crystals, our DFT code and VASP agreed within 0.05 eV on a centre and 1 point on a share nine times in ten, but another choice of orbitals often changes a share by 10 to 60% of itself, and typically moves a centre by 0.1 eV, or by 0.3 for an early metal's d and 0.7 for a metal's p."}, "notes": ["Our DFT code projects the states on free atoms' orbitals, made orthogonal by Löwdin's method, and our own script averages over energy, so counts and shares are approximate.", "A shell's centre is the mean energy of the middle 80% of its filled states, over all its element's atoms, and its marks are the means around their 10% and 90% points. Its count includes its share of the bonds, so a formally empty shell has one too.", "In our tests against measurement (in arXiv:1505.05245 and arXiv:2007.11150), r²SCAN put the d states of Zn and Cd 1.6 to 3.2 eV too high.", "Energies are from the Fermi level, and states are counted down to −12 eV, or −17 for La 5d and Zn 3d. A shell may have gaps between its marks, so its centre is a mean and needn't be a level. Weight in a distant band can pull a mark far out, and the centre too.", "Densities of states are of both spins, and are converged to about 5%, except beside narrow peaks and in dips. Those at the Fermi level are averaged over about 0.1 eV, so beside a steep edge they take in its tail.", "The d shell of La is wide enough to take in part of the neighbours' states, so its weight in the filled states and at the Fermi level can be too high.", "The f shell of La is empty in the free atom, so its count is mixed in from other states, and its weight in the filled states and at the Fermi level depends much on the projection.", "These states are calculated without spin–orbit coupling, which would split Au 5d."], "caution": "Some of these results are doubtful; see the notes after them.", "structure": {"cell": {"a": 4.197, "c": 11.13}, "sites": [["La", "2g", 0, 0.5, 0.2508], ["Pd", "1a", 0, 0, 0], ["Pd", "1b", 0.5, 0.5, 0], ["Pd", "2g", 0, 0.5, 0.6535], ["Au", "1c", 0.5, 0.5, 0.5], ["Zn", "1d", 0, 0, 0.5], ["Zn", "2g", 0, 0.5, 0.8762]], "relaxed_in": "r²SCAN", "starting_structure": "a calculated one from the Alexandria database"}, "values": {"filled_shells": {"La 5d": {"electrons_per_atom": 2.1, "centre_eV": -2.6, "lower_mark_eV": -5.7, "upper_mark_eV": -0.2}, "La 4f": {"electrons_per_atom": 0.2, "centre_eV": -2.09, "lower_mark_eV": -4.8, "upper_mark_eV": -0.2}, "Pd 4d": {"electrons_per_atom": 9.4, "centre_eV": -3.13, "lower_mark_eV": -4.9, "upper_mark_eV": -2.0}, "Au 5d": {"electrons_per_atom": 9.7, "centre_eV": -4.64, "lower_mark_eV": -5.5, "upper_mark_eV": -2.4}, "Zn 3d": {"electrons_per_atom": 10.0, "centre_eV": -7.32, "lower_mark_eV": -7.4, "upper_mark_eV": -6.9}}, "states_at_the_fermi_level_per_eV_per_atom": 0.46, "mean_states_per_eV_per_atom_in_ranges_from_the_fermi_level": {"−1.5 to 0 eV": 0.38, "−0.3 to 0 eV": 0.48, "0 to 0.3 eV": 0.45, "0 to 1.5 eV": 0.66}, "shares_at_the_fermi_level_percent": {"La 5d": 40, "Pd 4d": 14, "La 4f": 4, "Au 5d": 2, "Zn 3d": 1, "the rest": 40}, "states_at_the_fermi_level_per_eV_per_atom_of_its_element": {"La 5d": 0.92, "La 4f": 0.09, "Pd 4d": 0.15, "Au 5d": 0.077, "Zn 3d": 0.009}}, "ground_state": {"method": "r²SCAN", "program": "our DFT code", "energy_above_hull_meV_per_atom": 80, "magnetic_order": "none"}, "notes_on_the_results": {"notes": ["Within 1.5 eV of the Fermi level the density of states, per eV and atom and averaged over about 0.1 eV, is highest (0.86) at +1.15 eV. Within 1.5 eV of the Fermi level it is lowest (0.26) at −0.50 eV.", "The rest of the states lies in shells that aren't named, such as most elements' outer s, or in no orbital, as between the atoms. At the Fermi level it is so large that the named shells are a poor description. Most metals' empty p shells aren't projected on, so their neighbours' counts and shares take in part of that weight."]}, "run_times": {"this_property": ["Our DFT code, r²SCAN single point with density of states (10 atoms, 324 k-points, 1,536-point k-mesh for the density of states): 27 s on 16 vCPUs (AMD EPYC)."]}}